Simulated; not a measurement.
{"formula": "Sc8PtGa2", "space_group": "C2/m", "property": "optical response and colour of a metal", "method": {"name": "r²SCAN", "program": "dft", "known_error": "In our tests on 21 metals, its reflectance near 633 nm missed the measured one by 4 percentage points in the median, but by 19 to 28 in copper, TiN and AuAl₂, and in an earlier test by 38 in VN."}, "notes": ["The spectrum is that of independent particles, without local fields or spin–orbit coupling. The free electrons' damping isn't calculated, but taken as 0.1 eV. The transitions between bands are smeared by 0.1 eV, and their lifetimes, which would smooth peaks and dips, are left out.", "A reflectance is a flat surface's at normal incidence, and the colour is that of its mirror reflection in daylight. They and ε are means over polarisations. The film is free-standing and has that mean ε, and the sunlight is AM1.5G. The sphere is far smaller than the wavelength, and a value for a range is a mean over photon energy.", "The lowest plasmon is taken as the first energy at which ε₁ rises through zero with an ε₂ under 2, or under 5 if that zero is sharp. The strongest peak of energy loss can lie far higher. Over 8 eV ε₁ often grazes zero, so the plasmon can be many eV wide, and another zero could have counted. Its energy hasn't been tested against measurement."], "values": {"unscreened_plasma_energy_of_free_electrons_eV": 1.76, "least_unscreened_plasma_energy_over_polarisations_eV": 1.6, "polarisation_of_plasmon_and_onset": "in the direction in which the crystal conducts best", "lowest_plasmon_eV": 13.37, "interband_onset_eV": null, "reflectance_percent": {"450 nm": 44, "550 nm": 51, "633 nm": 56, "650 nm": 57}, "permittivity_at_633_nm": {"ε1": -4.3, "ε2": 17}, "interband_ε2": {"0.5 eV": 56, "0.75 eV": 42, "1 eV": 37, "1.25 eV": 30, "1.5 eV": 27, "2 eV": 16, "3 eV": 10, "5 eV": 6.6}, "plasmonic_quality_−ε1/ε2_at_633_nm": 0.26, "colour_CIELAB": {"L*": 77, "a*": 2, "b*": 7, "C*": 7}, "sunlight_absorbed_by_an_opaque_piece_percent": 44, "daylight_through_a_10_nm_film_percent": 32, "width_of_hyperbolic_range_eV": 0.0, "absorption_of_a_small_sphere_in_water_um2_per_um3": {"400 to 700 nm": 21, "700 to 1350 nm": 5.2}, "mean_interband_ε2_from_800_to_2500_nm": 37}, "structure": {"cell": {"a": 17.531, "b": 4.585, "c": 6.103, "beta": 104.6}, "sites": [["Sc", "4i", 0.0909, 0, 0.4623], ["Sc", "4i", 0.1554, 0, 0.9936], ["Sc", "4i", 0.2839, 0, 0.6734], ["Sc", "4i", 0.4745, 0, 0.2171], ["Pt", "2a", 0, 0, 0], ["Ga", "4i", 0.3179, 0, 0.2479]], "relaxed_in": "r²SCAN", "starting_structure": "a calculated one from the Alexandria database"}, "ground_state": {"method": "r²SCAN", "program": "dft", "energy_above_hull_meV_per_atom": 73, "magnetic_order": "none"}, "notes_on_the_results": {"notes": ["The free electrons' plasma energy is 1.76 eV (2.0 at 29° from c, 1.6 along b and 1.6 at 15° from a). The plasmon is given for light polarised in the direction in which the crystal conducts best. That polarisation's ε₁ first rises through zero at 0.81 eV, but with an ε₂ of 33 that is too damped to count as a plasmon. The lowest zero that is sharp, or has little loss, is the plasmon at 13.37 eV.", "Up to 8 eV, the mean ε₂ of the transitions between bands has a local peak of 7.8 at 6.0 eV. For light polarised in the direction in which the crystal conducts best, the ε₂ of the transitions between bands is already over 1 at 0.3 eV, the lowest energy that is looked at, so no onset is given. A clear window, in which it stays under 1 just above the plasmon, is looked for only where the plasmon lies under 5 eV.", "At 633 nm, depending on the polarisation, the reflectance runs from 53 to 61%, a contrast of 8 points.", "The absorption of a small sphere of it in water has no strong, clear peak between 0.5 and 5 eV, but rises to 63 μm² per μm³ by 5 eV. The sphere's plasmon needs ε₁ near −3.5 and a small ε₂.", "From 3.18 eV to 5.27 eV, ε₁ is negative for one polarisation and positive for another, and that is the widest of several such stretches. But to count as hyperbolic it has to be larger in size than ε₂ in both, and no such range is 0.05 eV wide. Within that stretch it comes nearest at 4.52 eV, where ε is −1.1 + 6.5i along b and 1.2 + 6.6i at 4° from a."]}, "run_times": {"this_property": ["r²SCAN single point with independent-particle optics (11 atoms, 280 k-points, 140-point k-mesh for the optics, 181 bands, k·p interpolation between the k-points): 56 s on 16 vCPUs (AMD EPYC)."]}}